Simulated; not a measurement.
{"material": "amorphous Si₀.₈Er₀.₂O₁.₉ on GaN", "family": "amorphous insulators on GaN and silicon carbide", "design": {"channel": "GaN", "host": "Si", "guest": "Er", "share": 0.2, "nitrogen": 0}, "what": "one periodic stack of amorphous Si₀.₈Er₀.₂O₁.₉ and GaN(0001), with two interfaces", "formula": "Er8Ga120H18N120O85Si32", "method": "Quenched from the melt with the learned potential PET-MAD, and partly relaxed in r²SCAN (our DFT code) with the channel's inner planes held. The barriers use this stack's line-up, HSE06 edges for the channel, and dielectric-dependent PBE0 edges for the vibrating glass. The channel is two mirrored halves, whose backs are capped with hydrogen and face each other across a gap.", "check_against_measurements": {"summary": "Barriers for holes were compared with 18 photoemission values from three groups, mostly of simple oxides on GaN. A change of insulator within one group's values was 0.63 eV off, against 1.03 eV for predicting no change, but among the metal oxides alone it was hardly better than predicting no change. Barriers for electrons failed the same check (1.6 eV off, no better than no change), and oxynitrides, the interface's own dipole and the other properties are unchecked.", "properties": {"barrier for holes": {"bar": "missed, with an error in a change of 0.63 eV, where 0.5 was allowed and predicting no change gives 1.03", "least_change_taken_as_resolved": "0.65 eV"}}, "failed": {"barrier for electrons": "an error in a change of 1.63 eV, against a bar of 0.50 and 1.60 for predicting no change"}}, "known_limit": "Against 12 measured cases on GaN and SiC, ten of this method's conduction edges were within about 0.8 eV, as often high as low. MgO's was about 3 eV too low, and that of an oxide of Al and Ti 1.5 eV too high. So a change in the barrier for electrons between insulators was no better than predicting none. Where our DFT code holds a lanthanide's 4f shell in the core, it uses pslibrary's PAW files with an added f projector. That projector was set by agreement with VASP, so a repeat in VASP isn't wholly independent.", "caveats": ["The learned potential treated Er as Y. DFT has Er with its 4f shell in the core, so the edges leave out any 4f levels.", "By our own rule, a cell is partly crystallised if its cations' strongest Bragg peak is over half a perfect crystal's. Glassy ones have 0.15 to 0.4 of it, and some lie between.", "The hybrid's gaps of these glasses can miss those of real films by about 2 eV either way. Silica's is 9.9 eV against a measured 8.9 (Afanas'ev and Stesmans, 2000), and MgO's barriers on GaN are 2.3 eV for holes and 0.1 for electrons, against a measured 1.2 and 2.8 (Supardan and colleagues, 2019)."], "against_photoemission": "This very pair wasn't compared. In the check's SiO₂ on GaN, the barrier for holes is within 0.1 eV of the median of 2 series of measurements (whose values span 1.2 eV). This design may miss by another amount.", "quench_ps": 13.8, "partly_crystallised": false, "strongest_bragg_peak_of_the_cations": 0.201, "barriers_ev": {"electrons": 3.102, "holes": 2.118}, "r2scan_gap_at_one_k_point_ev": 1.708, "largest_force_left_ev_angstrom": 0.112, "structure_from_learned_potential": {"lattice_angstrom": [[9.567, 5.524, 0.0], [-9.567, 5.524, 0.0], [0.0, 0.0, 46.195]], "sites_fractional": [["Ga", 0.9966, 0.4939, 0.609], ["Ga", 0.1708, 0.8265, 0.6065], ["Ga", 0.9913, 0.9897, 0.6089], ["Ga", 0.1687, 0.3322, 0.6007], ["Ga", 0.3335, 0.6667, 0.6101], ["Ga", 0.3266, 0.1514, 0.6074], ["Ga", 0.5017, 0.4958, 0.6072], ["Ga", 0.6642, 0.8266, 0.6079], ["Ga", 0.5085, 0.0071, 0.6104], ["Ga", 0.6661, 0.3339, 0.6089], ["Ga", 0.8381, 0.6684, 0.6072], ["Ga", 0.8316, 0.1596, 0.6047], ["N", 0.1644, 0.6559, 0.5942], ["N", 0.339, 0.9958, 0.593], ["N", 0.1624, 0.1601, 0.5951], ["N", 0.3347, 0.4993, 0.593], ["N", 0.499, 0.8359, 0.5951], ["N", 0.4925, 0.3239, 0.5945], ["N", 0.6678, 0.6617, 0.5928], ["N", 0.8298, 0.9912, 0.5926], ["N", 0.669, 0.1704, 0.5931], ["N", 0.834, 0.4971, 0.5938], ["N", 0.0079, 0.8354, 0.5931], ["N", 0.0004, 0.3299, 0.5933], ["Ga", 0.1666, 0.6647, 0.5518], ["Ga", 0.3351, 0.9993, 0.5513], ["Ga", 0.166, 0.1638, 0.551], ["Ga", 0.3355, 0.5022, 0.5507], ["Ga", 0.4999, 0.8346, 0.5525], ["Ga", 0.4994, 0.3322, 0.5518], ["Ga", 0.6673, 0.6665, 0.5512], ["Ga", 0.8325, 0.9977, 0.551], ["Ga", 0.6655, 0.167, 0.5513], ["Ga", 0.8331, 0.4995, 0.5518], ["Ga", 0.001, 0.8335, 0.5513], ["Ga", 0.9987, 0.3337, 0.5505], ["N", 0.0, 0.5, 0.5373], ["N", 0.1667, 0.8333, 0.5373], ["N", 0.0, 0.0, 0.5373], ["N", 0.1667, 0.3333, 0.5373], ["N", 0.3333, 0.6667, 0.5373], ["N", 0.3333, 0.1667, 0.5373], ["N", 0.5, 0.5, 0.5373], ["N", 0.6667, 0.8333, 0.5373], ["N", 0.5, 0.0, 0.5373], ["N", 0.6667, 0.3333, 0.5373], ["N", 0.8333, 0.6667, 0.5373], ["N", 0.8333, 0.1667, 0.5373], ["Ga", 0.0, 0.5, 0.4949], ["Ga", 0.1667, 0.8333, 0.4949], ["Ga", 0.0, 0.0, 0.4949], ["Ga", 0.1667, 0.3333, 0.4949], ["Ga", 0.3333, 0.6667, 0.4949], ["Ga", 0.3333, 0.1667, 0.4949], ["Ga", 0.5, 0.5, 0.4949], ["Ga", 0.6667, 0.8333, 0.4949], ["Ga", 0.5, 0.0, 0.4949], ["Ga", 0.6667, 0.3333, 0.4949], ["Ga", 0.8333, 0.6667, 0.4949], ["Ga", 0.8333, 0.1667, 0.4949], ["N", 0.1667, 0.6667, 0.4811], ["N", 0.3333, 1.0, 0.4811], ["N", 0.1667, 0.1667, 0.4811], ["N", 0.3333, 0.5, 0.4811], ["N", 0.5, 0.8333, 0.4811], ["N", 0.5, 0.3333, 0.4811], ["N", 0.6667, 0.6667, 0.4811], ["N", 0.8333, 1.0, 0.4811], ["N", 0.6667, 0.1667, 0.4811], ["N", 0.8333, 0.5, 0.4811], ["N", 0.0, 0.8333, 0.4811], ["N", 1.0, 0.3333, 0.4811], ["Ga", 0.1667, 0.6667, 0.4387], ["Ga", 0.3333, 1.0, 0.4387], ["Ga", 0.1667, 0.1667, 0.4387], ["Ga", 0.3333, 0.5, 0.4387], ["Ga", 0.5, 0.8333, 0.4387], ["Ga", 0.5, 0.3333, 0.4387], ["Ga", 0.6667, 0.6667, 0.4387], ["Ga", 0.8333, 1.0, 0.4387], ["Ga", 0.6667, 0.1667, 0.4387], ["Ga", 0.8333, 0.5, 0.4387], ["Ga", 0.0, 0.8333, 0.4387], ["Ga", 1.0, 0.3333, 0.4387], ["N", 0.0, 0.5, 0.4249], ["N", 0.1667, 0.8333, 0.4249], ["N", 0.0, 0.0, 0.4249], ["N", 0.1667, 0.3333, 0.4249], ["N", 0.3333, 0.6667, 0.4249], ["N", 0.3333, 0.1667, 0.4249], ["N", 0.5, 0.5, 0.4249], ["N", 0.6667, 0.8333, 0.4249], ["N", 0.5, 0.0, 0.4249], ["N", 0.6667, 0.3333, 0.4249], ["N", 0.8333, 0.6667, 0.4249], ["N", 0.8333, 0.1667, 0.4249], ["Ga", 0.0, 0.5, 0.3825], ["Ga", 0.1667, 0.8333, 0.3825], ["Ga", 0.0, 0.0, 0.3825], ["Ga", 0.1667, 0.3333, 0.3825], ["Ga", 0.3333, 0.6667, 0.3825], ["Ga", 0.3333, 0.1667, 0.3825], ["Ga", 0.5, 0.5, 0.3825], ["Ga", 0.6667, 0.8333, 0.3825], ["Ga", 0.5, 0.0, 0.3825], ["Ga", 0.6667, 0.3333, 0.3825], ["Ga", 0.8333, 0.6667, 0.3825], ["Ga", 0.8333, 0.1667, 0.3825], ["N", 0.1667, 0.6667, 0.3686], ["N", 0.3333, 1.0, 0.3686], ["N", 0.1667, 0.1667, 0.3686], ["N", 0.3333, 0.5, 0.3686], ["N", 0.5, 0.8333, 0.3686], ["N", 0.5, 0.3333, 0.3686], ["N", 0.6667, 0.6667, 0.3686], ["N", 0.8333, 1.0, 0.3686], ["N", 0.6667, 0.1667, 0.3686], ["N", 0.8333, 0.5, 0.3686], ["N", 0.0, 0.8333, 0.3686], ["N", 1.0, 0.3333, 0.3686], ["H", 0.3333, 1.0, 0.3466], ["H", 0.1667, 0.1667, 0.3466], ["H", 0.3333, 0.5, 0.3466], ["H", 0.5, 0.8333, 0.3466], ["H", 0.6667, 0.6667, 0.3466], ["H", 0.6667, 0.1667, 0.3466], ["H", 0.8333, 0.5, 0.3466], ["H", 0.0, 0.8333, 0.3466], ["H", 1.0, 0.3333, 0.3466], ["Ga", 0.9896, 0.49, 0.0005], ["Ga", 0.1589, 0.8291, 0.0051], ["Ga", 0.9986, 0.0052, 0.9976], ["Ga", 0.1628, 0.3303, 0.9991], ["Ga", 0.3321, 0.6706, 0.9976], ["Ga", 0.3265, 0.1641, 0.0033], ["Ga", 0.5007, 0.4967, 0.0057], ["Ga", 0.6702, 0.8297, 0.9987], ["Ga", 0.5023, 0.0059, 0.9991], ["Ga", 0.6634, 0.3393, 0.0017], ["Ga", 0.8388, 0.6642, 0.9975], ["Ga", 0.8342, 0.1656, 0.0005], ["N", 0.1611, 0.6615, 0.013], ["N", 0.3304, 0.9939, 0.0144], ["N", 0.1618, 0.1667, 0.015], ["N", 0.3329, 0.5022, 0.0117], ["N", 0.5026, 0.8354, 0.0115], ["N", 0.4925, 0.329, 0.0165], ["N", 0.67, 0.6621, 0.0137], ["N", 0.8299, 0.9972, 0.0139], ["N", 0.6682, 0.1699, 0.0138], ["N", 0.8335, 0.5023, 0.0156], ["N", 0.997, 0.8388, 0.0135], ["N", 0.9993, 0.3323, 0.0149], ["Ga", 0.1656, 0.6647, 0.0562], ["Ga", 0.3341, 0.9996, 0.0569], ["Ga", 0.1648, 0.1663, 0.0564], ["Ga", 0.3317, 0.4998, 0.0559], ["Ga", 0.5012, 0.8341, 0.055], ["Ga", 0.4998, 0.3324, 0.0579], ["Ga", 0.669, 0.6673, 0.0564], ["Ga", 0.8333, 0.9999, 0.0558], ["Ga", 0.6677, 0.1673, 0.056], ["Ga", 0.8338, 0.501, 0.0567], ["Ga", 0.9981, 0.8346, 0.0562], ["Ga", 0.9996, 0.333, 0.0564], ["N", 0.0, 0.5, 0.0701], ["N", 0.1667, 0.8333, 0.0701], ["N", 0.0, 0.0, 0.0701], ["N", 0.1667, 0.3333, 0.0701], ["N", 0.3333, 0.6667, 0.0701], ["N", 0.3333, 0.1667, 0.0701], ["N", 0.5, 0.5, 0.0701], ["N", 0.6667, 0.8333, 0.0701], ["N", 0.5, 0.0, 0.0701], ["N", 0.6667, 0.3333, 0.0701], ["N", 0.8333, 0.6667, 0.0701], ["N", 0.8333, 0.1667, 0.0701], ["Ga", 0.0, 0.5, 0.1124], ["Ga", 0.1667, 0.8333, 0.1124], ["Ga", 0.0, 0.0, 0.1124], ["Ga", 0.1667, 0.3333, 0.1124], ["Ga", 0.3333, 0.6667, 0.1124], ["Ga", 0.3333, 0.1667, 0.1124], ["Ga", 0.5, 0.5, 0.1124], ["Ga", 0.6667, 0.8333, 0.1124], ["Ga", 0.5, 0.0, 0.1124], ["Ga", 0.6667, 0.3333, 0.1124], ["Ga", 0.8333, 0.6667, 0.1124], ["Ga", 0.8333, 0.1667, 0.1124], ["N", 0.1667, 0.6667, 0.1263], ["N", 0.3333, 1.0, 0.1263], ["N", 0.1667, 0.1667, 0.1263], ["N", 0.3333, 0.5, 0.1263], ["N", 0.5, 0.8333, 0.1263], ["N", 0.5, 0.3333, 0.1263], ["N", 0.6667, 0.6667, 0.1263], ["N", 0.8333, 1.0, 0.1263], ["N", 0.6667, 0.1667, 0.1263], ["N", 0.8333, 0.5, 0.1263], ["N", 0.0, 0.8333, 0.1263], ["N", 1.0, 0.3333, 0.1263], ["Ga", 0.1667, 0.6667, 0.1687], ["Ga", 0.3333, 1.0, 0.1687], ["Ga", 0.1667, 0.1667, 0.1687], ["Ga", 0.3333, 0.5, 0.1687], ["Ga", 0.5, 0.8333, 0.1687], ["Ga", 0.5, 0.3333, 0.1687], ["Ga", 0.6667, 0.6667, 0.1687], ["Ga", 0.8333, 1.0, 0.1687], ["Ga", 0.6667, 0.1667, 0.1687], ["Ga", 0.8333, 0.5, 0.1687], ["Ga", 0.0, 0.8333, 0.1687], ["Ga", 1.0, 0.3333, 0.1687], ["N", 0.0, 0.5, 0.1825], ["N", 0.1667, 0.8333, 0.1825], ["N", 0.0, 0.0, 0.1825], ["N", 0.1667, 0.3333, 0.1825], ["N", 0.3333, 0.6667, 0.1825], ["N", 0.3333, 0.1667, 0.1825], ["N", 0.5, 0.5, 0.1825], ["N", 0.6667, 0.8333, 0.1825], ["N", 0.5, 0.0, 0.1825], ["N", 0.6667, 0.3333, 0.1825], ["N", 0.8333, 0.6667, 0.1825], ["N", 0.8333, 0.1667, 0.1825], ["Ga", 0.0, 0.5, 0.2249], ["Ga", 0.1667, 0.8333, 0.2249], ["Ga", 0.0, 0.0, 0.2249], ["Ga", 0.1667, 0.3333, 0.2249], ["Ga", 0.3333, 0.6667, 0.2249], ["Ga", 0.3333, 0.1667, 0.2249], ["Ga", 0.5, 0.5, 0.2249], ["Ga", 0.6667, 0.8333, 0.2249], ["Ga", 0.5, 0.0, 0.2249], ["Ga", 0.6667, 0.3333, 0.2249], ["Ga", 0.8333, 0.6667, 0.2249], ["Ga", 0.8333, 0.1667, 0.2249], ["N", 0.1667, 0.6667, 0.2387], ["N", 0.3333, 1.0, 0.2387], ["N", 0.1667, 0.1667, 0.2387], ["N", 0.3333, 0.5, 0.2387], ["N", 0.5, 0.8333, 0.2387], ["N", 0.5, 0.3333, 0.2387], ["N", 0.6667, 0.6667, 0.2387], ["N", 0.8333, 1.0, 0.2387], ["N", 0.6667, 0.1667, 0.2387], ["N", 0.8333, 0.5, 0.2387], ["N", 0.0, 0.8333, 0.2387], ["N", 1.0, 0.3333, 0.2387], ["H", 0.3333, 1.0, 0.2608], ["H", 0.1667, 0.1667, 0.2608], ["H", 0.3333, 0.5, 0.2608], ["H", 0.5, 0.8333, 0.2608], ["H", 0.6667, 0.6667, 0.2608], ["H", 0.6667, 0.1667, 0.2608], ["H", 0.8333, 0.5, 0.2608], ["H", 0.0, 0.8333, 0.2608], ["H", 1.0, 0.3333, 0.2608], ["Si", 0.3924, 0.5282, 0.9057], ["Er", 0.9345, 0.0568, 0.7578], ["O", 0.3089, 0.2565, 0.7639], ["O", 0.5816, 0.4482, 0.6996], ["O", 0.7668, 0.7002, 0.9131], ["O", 0.123, 0.7024, 0.7369], ["O", 0.5465, 0.9328, 0.8066], ["O", 0.7748, 0.123, 0.7423], ["O", 0.3651, 0.7829, 0.904], ["O", 0.8654, 0.9715, 0.8031], ["Si", 0.5412, 0.3878, 0.8513], ["Si", 0.3916, 0.09, 0.9452], ["O", 0.3548, 0.3674, 0.9066], ["O", 0.9429, 0.4547, 0.961], ["O", 0.2081, 0.4306, 0.775], ["O", 0.6407, 0.3621, 0.8302], ["O", 0.6218, 0.4642, 0.8816], ["O", 0.324, 0.7056, 0.9597], ["O", 0.6514, 0.3585, 0.6479], ["Si", 0.0837, 0.4671, 0.8459], ["O", 0.977, 0.4627, 0.6489], ["Er", 0.0298, 0.9859, 0.8279], ["O", 0.2158, 0.0923, 0.8997], ["O", 0.3576, 0.9816, 0.8783], ["O", 0.9624, 0.2246, 0.7888], ["O", 0.2979, 0.0901, 0.647], ["Si", 0.979, 0.3702, 0.6758], ["O", 0.6797, 0.0023, 0.6901], ["O", 0.8614, 0.6401, 0.8648], ["Si", 0.794, 0.7787, 0.7308], ["Si", 0.9589, 0.5866, 0.9422], ["O", 0.8745, 0.6904, 0.6451], ["O", 0.0657, 0.2865, 0.6745], ["O", 0.3202, 0.0159, 0.7509], ["O", 0.6929, 0.8899, 0.9121], ["O", 0.94, 0.6918, 0.9633], ["Er", 0.465, 0.2501, 0.6768], ["O", 0.4697, 0.2055, 0.919], ["O", 0.3538, 0.6414, 0.6483], ["O", 0.982, 0.3265, 0.8644], ["Si", 0.9974, 0.1777, 0.9468], ["O", 0.5395, 0.1831, 0.718], ["O", 0.6609, 0.6316, 0.7386], ["O", 0.8299, 0.1437, 0.6434], ["O", 0.0895, 0.8259, 0.8837], ["Si", 0.6974, 0.0058, 0.8904], ["O", 0.1304, 0.3147, 0.9606], ["O", 0.0381, 0.4654, 0.8125], ["Si", 0.5338, 0.5464, 0.7158], ["O", 0.1632, 0.0234, 0.79], ["O", 0.3162, 0.1509, 0.9648], ["O", 0.6327, 0.787, 0.6462], ["Si", 0.2385, 0.9408, 0.6654], ["O", 0.8385, 0.5108, 0.9161], ["O", 0.4532, 0.6068, 0.8748], ["O", 0.5134, 0.0705, 0.961], ["O", 0.994, 0.0387, 0.9591], ["Si", 0.4976, 0.6477, 0.6583], ["Si", 0.316, 0.1246, 0.7757], ["Er", 0.7281, 0.2737, 0.9384], ["O", 0.563, 0.0776, 0.6498], ["O", 0.8508, 0.1724, 0.9599], ["Er", 0.7516, 0.0782, 0.8163], ["O", 0.5036, 0.9364, 0.7331], ["O", 0.4935, 0.5037, 0.6467], ["O", 0.9589, 0.9778, 0.6477], ["Si", 0.2259, 0.9511, 0.8986], ["O", 0.9812, 0.44, 0.7571], ["O", 0.0633, 0.4785, 0.7022], ["Si", 0.6659, 0.9847, 0.7245], ["O", 0.3321, 0.7826, 0.8447], ["O", 0.4378, 0.1665, 0.7992], ["O", 0.8087, 0.2727, 0.6855], ["O", 0.5127, 0.6215, 0.9292], ["O", 0.443, 0.6686, 0.8162], ["O", 0.9945, 0.0458, 0.7017], ["Si", 0.7715, 0.5816, 0.8939], ["Si", 0.6717, 0.7542, 0.9294], ["O", 0.4717, 0.4636, 0.8337], ["Si", 0.6055, 0.2888, 0.7981], ["Er", 0.1233, 0.8043, 0.7754], ["Si", 0.405, 0.8665, 0.8735], ["O", 0.8283, 0.0591, 0.8669], ["O", 0.8337, 0.7803, 0.6963], ["Si", 0.3666, 0.2343, 0.8972], ["O", 0.2299, 0.8252, 0.6438], ["O", 0.2502, 0.5254, 0.9154], ["Si", 0.0193, 0.5478, 0.7279], ["O", 0.7122, 0.7937, 0.9627], ["O", 0.996, 0.188, 0.9114], ["Si", 0.4022, 0.7928, 0.812], ["O", 0.5164, 0.6494, 0.6934], ["O", 0.1182, 0.2609, 0.7317], ["O", 0.2714, 0.2368, 0.6916], ["O", 0.1092, 0.6572, 0.9267], ["Si", 0.7114, 0.1205, 0.6658], ["O", 0.0715, 0.5933, 0.8609], ["O", 0.7005, 0.1355, 0.9049], ["O", 0.2781, 0.7655, 0.7907], ["Si", 0.961, 0.9144, 0.6783], ["Si", 0.4242, 0.0213, 0.7239], ["Si", 0.2615, 0.6689, 0.9275], ["Si", 0.0479, 0.3894, 0.7831], ["Si", 0.3997, 0.5561, 0.8415], ["O", 0.6298, 0.3832, 0.7705], ["Si", 0.988, 0.1891, 0.8762], ["O", 0.9273, 0.8427, 0.7519], ["O", 0.3894, 0.478, 0.7336], ["O", 0.2317, 0.472, 0.8457], ["Si", 0.0264, 0.7108, 0.8569], ["O", 0.5701, 0.9348, 0.8675], ["O", 0.7091, 0.2271, 0.7935], ["Er", 0.7363, 0.3093, 0.7431], ["O", 0.4152, 0.2444, 0.8641], ["O", 0.8626, 0.5148, 0.72], ["O", 0.0869, 0.1551, 0.8573], ["O", 0.0927, 0.8906, 0.6817], ["Er", 0.791, 0.5349, 0.675], ["O", 0.3445, 0.9783, 0.693], ["O", 0.0484, 0.7891, 0.8264], ["O", 0.73, 0.8862, 0.7353], ["Si", 0.1197, 0.2101, 0.697], ["O", 0.6547, 0.3816, 0.9649], ["O", 0.2694, 0.9392, 0.932], ["Si", 0.2613, 0.3614, 0.7508]]}, "structure_after_r2scan": {"lattice_angstrom": [[9.567, 5.524, 0.0], [-9.567, 5.524, 0.0], [0.0, 0.0, 46.195]], "sites_fractional": [["Ga", 0.9973, 0.4952, 0.6087], ["Ga", 0.1718, 0.8287, 0.607], ["Ga", 0.9924, 0.9912, 0.6088], ["Ga", 0.1693, 0.3331, 0.6011], ["Ga", 0.3352, 0.6679, 0.6096], ["Ga", 0.3287, 0.154, 0.6074], ["Ga", 0.5027, 0.4978, 0.6072], ["Ga", 0.6656, 0.8281, 0.6076], ["Ga", 0.5101, 0.0082, 0.6104], ["Ga", 0.6659, 0.3349, 0.6094], ["Ga", 0.8387, 0.6688, 0.6076], ["Ga", 0.8325, 0.1608, 0.6049], ["N", 0.1656, 0.6586, 0.5944], ["N", 0.3401, 0.9973, 0.5933], ["N", 0.1636, 0.1611, 0.5951], ["N", 0.3354, 0.5001, 0.593], ["N", 0.5003, 0.8372, 0.5947], ["N", 0.4938, 0.3259, 0.5945], ["N", 0.6691, 0.6632, 0.5927], ["N", 0.8314, 0.993, 0.5926], ["N", 0.6702, 0.1719, 0.5933], ["N", 0.8339, 0.4973, 0.5939], ["N", 0.0083, 0.836, 0.5933], ["N", 0.0012, 0.3309, 0.5933], ["Ga", 0.1667, 0.6653, 0.5519], ["Ga", 0.3352, 0.9993, 0.5515], ["Ga", 0.1661, 0.164, 0.5512], ["Ga", 0.3355, 0.5022, 0.5508], ["Ga", 0.5001, 0.835, 0.5523], ["Ga", 0.4997, 0.3325, 0.5519], ["Ga", 0.6677, 0.6668, 0.5513], ["Ga", 0.8326, 0.998, 0.551], ["Ga", 0.6657, 0.1673, 0.5515], ["Ga", 0.8329, 0.4995, 0.5519], ["Ga", 0.001, 0.8334, 0.5515], ["Ga", 0.9988, 0.3337, 0.5506], ["N", 0.0, 0.5, 0.5373], ["N", 0.1667, 0.8333, 0.5373], ["N", 0.0, 0.0, 0.5373], ["N", 0.1667, 0.3333, 0.5373], ["N", 0.3333, 0.6667, 0.5373], ["N", 0.3333, 0.1667, 0.5373], ["N", 0.5, 0.5, 0.5373], ["N", 0.6667, 0.8333, 0.5373], ["N", 0.5, 0.0, 0.5373], ["N", 0.6667, 0.3333, 0.5373], ["N", 0.8333, 0.6667, 0.5373], ["N", 0.8333, 0.1667, 0.5373], ["Ga", 0.0, 0.5, 0.4949], ["Ga", 0.1667, 0.8333, 0.4949], ["Ga", 0.0, 0.0, 0.4949], ["Ga", 0.1667, 0.3333, 0.4949], ["Ga", 0.3333, 0.6667, 0.4949], ["Ga", 0.3333, 0.1667, 0.4949], ["Ga", 0.5, 0.5, 0.4949], ["Ga", 0.6667, 0.8333, 0.4949], ["Ga", 0.5, 0.0, 0.4949], ["Ga", 0.6667, 0.3333, 0.4949], ["Ga", 0.8333, 0.6667, 0.4949], ["Ga", 0.8333, 0.1667, 0.4949], ["N", 0.1667, 0.6667, 0.4811], ["N", 0.3333, 1.0, 0.4811], ["N", 0.1667, 0.1667, 0.4811], ["N", 0.3333, 0.5, 0.4811], ["N", 0.5, 0.8333, 0.4811], ["N", 0.5, 0.3333, 0.4811], ["N", 0.6667, 0.6667, 0.4811], ["N", 0.8333, 1.0, 0.4811], ["N", 0.6667, 0.1667, 0.4811], ["N", 0.8333, 0.5, 0.4811], ["N", 0.0, 0.8333, 0.4811], ["N", 1.0, 0.3333, 0.4811], ["Ga", 0.1667, 0.6667, 0.4387], ["Ga", 0.3333, 1.0, 0.4387], ["Ga", 0.1667, 0.1667, 0.4387], ["Ga", 0.3333, 0.5, 0.4387], ["Ga", 0.5, 0.8333, 0.4387], ["Ga", 0.5, 0.3333, 0.4387], ["Ga", 0.6667, 0.6667, 0.4387], ["Ga", 0.8333, 1.0, 0.4387], ["Ga", 0.6667, 0.1667, 0.4387], ["Ga", 0.8333, 0.5, 0.4387], ["Ga", 0.0, 0.8333, 0.4387], ["Ga", 1.0, 0.3333, 0.4387], ["N", 0.0, 0.5, 0.4249], ["N", 0.1667, 0.8333, 0.4249], ["N", 0.0, 0.0, 0.4249], ["N", 0.1667, 0.3333, 0.4249], ["N", 0.3333, 0.6667, 0.4249], ["N", 0.3333, 0.1667, 0.4249], ["N", 0.5, 0.5, 0.4249], ["N", 0.6667, 0.8333, 0.4249], ["N", 0.5, 0.0, 0.4249], ["N", 0.6667, 0.3333, 0.4249], ["N", 0.8333, 0.6667, 0.4249], ["N", 0.8333, 0.1667, 0.4249], ["Ga", 0.0, 0.5, 0.3825], ["Ga", 0.1667, 0.8333, 0.3825], ["Ga", 0.0, 0.0, 0.3825], ["Ga", 0.1667, 0.3333, 0.3825], ["Ga", 0.3333, 0.6667, 0.3825], ["Ga", 0.3333, 0.1667, 0.3825], ["Ga", 0.5, 0.5, 0.3825], ["Ga", 0.6667, 0.8333, 0.3825], ["Ga", 0.5, 0.0, 0.3825], ["Ga", 0.6667, 0.3333, 0.3825], ["Ga", 0.8333, 0.6667, 0.3825], ["Ga", 0.8333, 0.1667, 0.3825], ["N", 0.1667, 0.6667, 0.3686], ["N", 0.3333, 1.0, 0.3686], ["N", 0.1667, 0.1667, 0.3686], ["N", 0.3333, 0.5, 0.3686], ["N", 0.5, 0.8333, 0.3686], ["N", 0.5, 0.3333, 0.3686], ["N", 0.6667, 0.6667, 0.3686], ["N", 0.8333, 1.0, 0.3686], ["N", 0.6667, 0.1667, 0.3686], ["N", 0.8333, 0.5, 0.3686], ["N", 0.0, 0.8333, 0.3686], ["N", 1.0, 0.3333, 0.3686], ["H", 0.3333, 1.0, 0.3466], ["H", 0.1667, 0.1667, 0.3466], ["H", 0.3333, 0.5, 0.3466], ["H", 0.5, 0.8333, 0.3466], ["H", 0.6667, 0.6667, 0.3466], ["H", 0.6667, 0.1667, 0.3466], ["H", 0.8333, 0.5, 0.3466], ["H", 0.0, 0.8333, 0.3466], ["H", 1.0, 0.3333, 0.3466], ["Ga", 0.9901, 0.4924, 1.0], ["Ga", 0.1594, 0.8313, 0.0042], ["Ga", 0.9991, 0.0086, 0.9972], ["Ga", 0.1634, 0.3333, 0.9986], ["Ga", 0.3327, 0.6747, 0.9967], ["Ga", 0.327, 0.1664, 0.0029], ["Ga", 0.5015, 0.4989, 0.0049], ["Ga", 0.6711, 0.8328, 0.9985], ["Ga", 0.5027, 0.0092, 0.9982], ["Ga", 0.6636, 0.3422, 0.0014], ["Ga", 0.8407, 0.6682, 0.9979], ["Ga", 0.8343, 0.1679, 1.0], ["N", 0.1615, 0.6636, 0.0127], ["N", 0.3313, 0.9962, 0.014], ["N", 0.1627, 0.1698, 0.0147], ["N", 0.334, 0.5058, 0.0111], ["N", 0.5032, 0.8385, 0.0111], ["N", 0.493, 0.3315, 0.0163], ["N", 0.6707, 0.6649, 0.0134], ["N", 0.8309, 0.0004, 0.0137], ["N", 0.6686, 0.1723, 0.0134], ["N", 0.8346, 0.5049, 0.0155], ["N", 0.9987, 0.8426, 0.0135], ["N", 0.9994, 0.3344, 0.0145], ["Ga", 0.1655, 0.6649, 0.0559], ["Ga", 0.3342, 0.9997, 0.0566], ["Ga", 0.1648, 0.1667, 0.0562], ["Ga", 0.3317, 0.5003, 0.0556], ["Ga", 0.5011, 0.8347, 0.0547], ["Ga", 0.4996, 0.3327, 0.0577], ["Ga", 0.6689, 0.6676, 0.0562], ["Ga", 0.8335, 0.0005, 0.0556], ["Ga", 0.6677, 0.1674, 0.0557], ["Ga", 0.8339, 0.5011, 0.0565], ["Ga", 0.9986, 0.8353, 0.0561], ["Ga", 0.9995, 0.3332, 0.0562], ["N", 0.0, 0.5, 0.0701], ["N", 0.1667, 0.8333, 0.0701], ["N", 0.0, 0.0, 0.0701], ["N", 0.1667, 0.3333, 0.0701], ["N", 0.3333, 0.6667, 0.0701], ["N", 0.3333, 0.1667, 0.0701], ["N", 0.5, 0.5, 0.0701], ["N", 0.6667, 0.8333, 0.0701], ["N", 0.5, 0.0, 0.0701], ["N", 0.6667, 0.3333, 0.0701], ["N", 0.8333, 0.6667, 0.0701], ["N", 0.8333, 0.1667, 0.0701], ["Ga", 0.0, 0.5, 0.1124], ["Ga", 0.1667, 0.8333, 0.1124], ["Ga", 0.0, 0.0, 0.1124], ["Ga", 0.1667, 0.3333, 0.1124], ["Ga", 0.3333, 0.6667, 0.1124], ["Ga", 0.3333, 0.1667, 0.1124], ["Ga", 0.5, 0.5, 0.1124], ["Ga", 0.6667, 0.8333, 0.1124], ["Ga", 0.5, 0.0, 0.1124], ["Ga", 0.6667, 0.3333, 0.1124], ["Ga", 0.8333, 0.6667, 0.1124], ["Ga", 0.8333, 0.1667, 0.1124], ["N", 0.1667, 0.6667, 0.1263], ["N", 0.3333, 1.0, 0.1263], ["N", 0.1667, 0.1667, 0.1263], ["N", 0.3333, 0.5, 0.1263], ["N", 0.5, 0.8333, 0.1263], ["N", 0.5, 0.3333, 0.1263], ["N", 0.6667, 0.6667, 0.1263], ["N", 0.8333, 1.0, 0.1263], ["N", 0.6667, 0.1667, 0.1263], ["N", 0.8333, 0.5, 0.1263], ["N", 0.0, 0.8333, 0.1263], ["N", 1.0, 0.3333, 0.1263], ["Ga", 0.1667, 0.6667, 0.1687], ["Ga", 0.3333, 1.0, 0.1687], ["Ga", 0.1667, 0.1667, 0.1687], ["Ga", 0.3333, 0.5, 0.1687], ["Ga", 0.5, 0.8333, 0.1687], ["Ga", 0.5, 0.3333, 0.1687], ["Ga", 0.6667, 0.6667, 0.1687], ["Ga", 0.8333, 1.0, 0.1687], ["Ga", 0.6667, 0.1667, 0.1687], ["Ga", 0.8333, 0.5, 0.1687], ["Ga", 0.0, 0.8333, 0.1687], ["Ga", 1.0, 0.3333, 0.1687], ["N", 0.0, 0.5, 0.1825], ["N", 0.1667, 0.8333, 0.1825], ["N", 0.0, 0.0, 0.1825], ["N", 0.1667, 0.3333, 0.1825], ["N", 0.3333, 0.6667, 0.1825], ["N", 0.3333, 0.1667, 0.1825], ["N", 0.5, 0.5, 0.1825], ["N", 0.6667, 0.8333, 0.1825], ["N", 0.5, 0.0, 0.1825], ["N", 0.6667, 0.3333, 0.1825], ["N", 0.8333, 0.6667, 0.1825], ["N", 0.8333, 0.1667, 0.1825], ["Ga", 0.0, 0.5, 0.2249], ["Ga", 0.1667, 0.8333, 0.2249], ["Ga", 0.0, 0.0, 0.2249], ["Ga", 0.1667, 0.3333, 0.2249], ["Ga", 0.3333, 0.6667, 0.2249], ["Ga", 0.3333, 0.1667, 0.2249], ["Ga", 0.5, 0.5, 0.2249], ["Ga", 0.6667, 0.8333, 0.2249], ["Ga", 0.5, 0.0, 0.2249], ["Ga", 0.6667, 0.3333, 0.2249], ["Ga", 0.8333, 0.6667, 0.2249], ["Ga", 0.8333, 0.1667, 0.2249], ["N", 0.1667, 0.6667, 0.2387], ["N", 0.3333, 1.0, 0.2387], ["N", 0.1667, 0.1667, 0.2387], ["N", 0.3333, 0.5, 0.2387], ["N", 0.5, 0.8333, 0.2387], ["N", 0.5, 0.3333, 0.2387], ["N", 0.6667, 0.6667, 0.2387], ["N", 0.8333, 1.0, 0.2387], ["N", 0.6667, 0.1667, 0.2387], ["N", 0.8333, 0.5, 0.2387], ["N", 0.0, 0.8333, 0.2387], ["N", 1.0, 0.3333, 0.2387], ["H", 0.3333, 1.0, 0.2608], ["H", 0.1667, 0.1667, 0.2608], ["H", 0.3333, 0.5, 0.2608], ["H", 0.5, 0.8333, 0.2608], ["H", 0.6667, 0.6667, 0.2608], ["H", 0.6667, 0.1667, 0.2608], ["H", 0.8333, 0.5, 0.2608], ["H", 0.0, 0.8333, 0.2608], ["H", 1.0, 0.3333, 0.2608], ["Si", 0.3956, 0.5412, 0.9051], ["Er", 0.9325, 0.0654, 0.7576], ["O", 0.3151, 0.2685, 0.7653], ["O", 0.5792, 0.4529, 0.6993], ["O", 0.7732, 0.7169, 0.9123], ["O", 0.1126, 0.7108, 0.7374], ["O", 0.5534, 0.9412, 0.8055], ["O", 0.7743, 0.1298, 0.743], ["O", 0.3618, 0.7931, 0.9026], ["O", 0.8686, 0.9813, 0.8024], ["Si", 0.545, 0.4026, 0.8513], ["Si", 0.3944, 0.0983, 0.9444], ["O", 0.357, 0.38, 0.9063], ["O", 0.9434, 0.4597, 0.9603], ["O", 0.2093, 0.4401, 0.7752], ["O", 0.646, 0.377, 0.8307], ["O", 0.6233, 0.4809, 0.8816], ["O", 0.3233, 0.7195, 0.9592], ["O", 0.647, 0.3582, 0.6485], ["Si", 0.086, 0.4761, 0.8456], ["O", 0.9783, 0.4638, 0.6483], ["Er", 0.0282, 0.9905, 0.827], ["O", 0.2189, 0.1051, 0.8989], ["O", 0.362, 0.9964, 0.8766], ["O", 0.9623, 0.2317, 0.7882], ["O", 0.3038, 0.0997, 0.6474], ["Si", 0.9812, 0.3782, 0.6763], ["O", 0.6801, 0.008, 0.6909], ["O", 0.8651, 0.648, 0.8651], ["Si", 0.7953, 0.7873, 0.7313], ["Si", 0.9592, 0.5929, 0.9419], ["O", 0.8716, 0.6848, 0.6455], ["O", 0.0703, 0.2965, 0.6755], ["O", 0.3208, 0.0269, 0.7515], ["O", 0.6942, 0.9037, 0.9119], ["O", 0.9425, 0.6974, 0.9636], ["Er", 0.4651, 0.2519, 0.6783], ["O", 0.4718, 0.2165, 0.9186], ["O", 0.3575, 0.6477, 0.6479], ["O", 0.9858, 0.336, 0.8643], ["Si", 0.997, 0.1829, 0.9463], ["O", 0.5441, 0.1933, 0.7195], ["O", 0.6627, 0.6385, 0.7384], ["O", 0.8312, 0.1426, 0.6435], ["O", 0.0953, 0.8406, 0.8816], ["Si", 0.6975, 0.0185, 0.89], ["O", 0.1302, 0.3201, 0.9601], ["O", 0.0386, 0.4735, 0.8123], ["Si", 0.5346, 0.553, 0.7158], ["O", 0.1676, 0.0331, 0.7912], ["O", 0.3164, 0.1545, 0.9645], ["O", 0.6364, 0.7934, 0.6459], ["Si", 0.2408, 0.9508, 0.6661], ["O", 0.8358, 0.5185, 0.9165], ["O", 0.4539, 0.6193, 0.874], ["O", 0.5159, 0.077, 0.96], ["O", 0.9939, 0.0443, 0.9588], ["Si", 0.5011, 0.6544, 0.6583], ["Si", 0.32, 0.1351, 0.777], ["Er", 0.7314, 0.2807, 0.9387], ["O", 0.5658, 0.0788, 0.6495], ["O", 0.8501, 0.1782, 0.9593], ["Er", 0.7554, 0.0858, 0.8159], ["O", 0.5023, 0.943, 0.7335], ["O", 0.4982, 0.5112, 0.6466], ["O", 0.9626, 0.9788, 0.6476], ["Si", 0.2303, 0.9649, 0.8971], ["O", 0.9812, 0.446, 0.7569], ["O", 0.0639, 0.4912, 0.7021], ["Si", 0.665, 0.9913, 0.7252], ["O", 0.3353, 0.7965, 0.8433], ["O", 0.4442, 0.1766, 0.7998], ["O", 0.8109, 0.277, 0.6852], ["O", 0.5174, 0.6343, 0.9282], ["O", 0.4403, 0.6762, 0.815], ["O", 0.9939, 0.0553, 0.702], ["Si", 0.774, 0.5933, 0.8941], ["Si", 0.6756, 0.7678, 0.9289], ["O", 0.4755, 0.4766, 0.833], ["Si", 0.6117, 0.2998, 0.7991], ["Er", 0.1256, 0.8163, 0.7756], ["Si", 0.4059, 0.8782, 0.8723], ["O", 0.8272, 0.0703, 0.8663], ["O", 0.8356, 0.7888, 0.6967], ["Si", 0.3698, 0.2473, 0.897], ["O", 0.2279, 0.8325, 0.6447], ["O", 0.2537, 0.5382, 0.9152], ["Si", 0.0154, 0.5549, 0.7281], ["O", 0.7134, 0.8039, 0.9622], ["O", 0.9953, 0.1928, 0.9109], ["Si", 0.4057, 0.8047, 0.8107], ["O", 0.5186, 0.6565, 0.6933], ["O", 0.1205, 0.2656, 0.7328], ["O", 0.2729, 0.2419, 0.692], ["O", 0.1072, 0.6644, 0.9256], ["Si", 0.714, 0.124, 0.6659], ["O", 0.0764, 0.6045, 0.8602], ["O", 0.701, 0.1494, 0.9041], ["O", 0.2831, 0.7809, 0.7892], ["Si", 0.9636, 0.9233, 0.6792], ["Si", 0.4265, 0.032, 0.725], ["Si", 0.2618, 0.6811, 0.9268], ["Si", 0.0484, 0.3968, 0.7831], ["Si", 0.4009, 0.5668, 0.8408], ["O", 0.6382, 0.3929, 0.7711], ["Si", 0.9885, 0.1963, 0.8756], ["O", 0.9295, 0.8561, 0.7522], ["O", 0.389, 0.484, 0.7333], ["O", 0.2331, 0.4791, 0.845], ["Si", 0.0284, 0.7198, 0.856], ["O", 0.571, 0.945, 0.867], ["O", 0.7134, 0.2356, 0.7947], ["Er", 0.739, 0.3157, 0.7445], ["O", 0.4189, 0.2589, 0.8639], ["O", 0.8565, 0.5133, 0.7197], ["O", 0.0829, 0.1575, 0.8563], ["O", 0.0972, 0.9028, 0.6832], ["Er", 0.7836, 0.5324, 0.6753], ["O", 0.3506, 0.9951, 0.6935], ["O", 0.0445, 0.7938, 0.8251], ["O", 0.7299, 0.8936, 0.7359], ["Si", 0.1227, 0.2183, 0.6979], ["O", 0.6529, 0.383, 0.9647], ["O", 0.2729, 0.9498, 0.9303], ["Si", 0.2639, 0.3695, 0.7517]]}, "definitions": "The barrier for holes is the channel's valence edge less the insulator's, and that for electrons is the insulator's conduction edge less the channel's. By our own rule, the glass's valence edge passes over one filled level for every 20 anions, which in oxides usually puts it 0.2 to 0.7 eV under the highest, and with nitrogen can put it further. Its conduction edge passes over up to as many empty levels that are spread over fewer than ten atoms.", "run_times": ["r²SCAN and HSE06 on the channel's crystal in our DFT code (4 atoms): 11 s on 16 vCPUs (Intel Xeon).", "melt, quench and vibrations of the glass with PET-MAD, 6 runs (116 atoms): 2,197 to 2,399 s each on 4 vCPUs (AMD EPYC).", "r²SCAN relaxation of the glass in our DFT code, 6 runs (116 atoms): 163 to 704 s each on 16 vCPUs (AMD EPYC, Intel Xeon).", "levels of the glass in our DFT code, once with HSE06 and twice with dielectric-dependent PBE0, 6 runs (116 atoms): 194 to 747 s each on 16 vCPUs (AMD EPYC, Intel Xeon).", "melt and quench of the insulator on the channel with PET-MAD, 10 runs (293 atoms): 1,230 to 1,949 s each on 16 vCPUs (AMD EPYC).", "r²SCAN relaxation of the stack in our DFT code, 10 runs (383 atoms): 354 to 1,063 s each on 16 vCPUs (AMD EPYC, Intel Xeon)."]}